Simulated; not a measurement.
{"formula": "Pb3Bi2Po2S4", "space_group": "R-3m", "property": "refractive index and optical absorption", "method": {"name": "r²SCAN+rVV10 by independent particles, moved to HSE06's gap, without excitons, local fields, phonons or spin–orbit coupling", "program": "dft", "known_error": "In our test on PbTe, whose gap spin–orbit coupling nearly closes, this method falsely made it a solar cell of 28% efficiency."}, "notes": ["Local fields would lower the index and the absorption most for light polarised perpendicular to its layers. In our tests on four layered semiconductors, that index less the one within the layers was 0.2 to 0.6 too high, so a large birefringence may be half the real one, and a small one many times too small or of the wrong sign. If p, d or f levels of Pb, Bi and Po form a band edge, spin–orbit coupling mixes them, which can shrink the spread between polarisations.", "The onsets share the error of HSE06's gap. In our tests on 56 compounds of Tl, Pb or Bi, HSE06 without spin–orbit coupling missed the measured gap by 0.5 eV on average, and was usually too wide.", "Coordinates of k are in the reciprocal axes of the conventional cell.", "The remaining notes are on the crystal's structure and ground state.", "Nearly all the compounds of Po from which the hull is built are copies of like elements' compounds, so a missing competing phase is likelier than usual.", "Without spin–orbit coupling, the gap in r²SCAN+rVV10 of a compound of Pb, Bi or Po can be far wider than the real one, as it is in PbTe and Bi₂Te₃.", "With spin–orbit coupling a gap in r²SCAN+rVV10 is usually too narrow, so it needn't be nearer the real one than the gap without."], "caution": "Some of these results are doubtful; see the notes after them.", "values": {"refractive_index_at_long_wavelengths": 4.21, "electronic_permittivity": 17.7, "refractive_index_at_589_nm": 5.68, "refractive_index_at_589_nm_by_polarisation": {"across c": 6.0, "along c": 5.02}, "birefringence_at_long_wavelengths": 0.157, "birefringence_at_589_nm": 0.973, "abbe_number": null, "onset_of_direct_absorption_at_1_per_μm_eV": 1.17, "onset_above_band_gap_eV": 0.51, "onset_of_direct_absorption_at_10_per_μm_eV": 1.67, "direct_absorption_at_589_nm_per_μm": 30, "efficiency_of_an_ideal_solar_cell_0.5_μm_thick_by_direct_absorption_percent": 16.4}, "structure": {"cell": {"a": 4.261, "c": 61.396}, "sites": [["Pb", "3a", 0, 0, 0], ["Pb", "6c", 0, 0, 0.2783], ["Bi", "6c", 0, 0, 0.4438], ["Po", "6c", 0, 0, 0.1922], ["S", "6c", 0, 0, 0.0823], ["S", "6c", 0, 0, 0.3608]], "relaxed_in": "r²SCAN+rVV10", "starting_structure": "a calculated one, made by putting other elements into a structure from the Materials Project or the Crystallography Open Database, with its cell estimated from like compounds, by learned potentials and a fit to DFT's volumes"}, "ground_state": {"method": "r²SCAN+rVV10", "program": "dft", "energy_above_hull_meV_per_atom": 2, "magnetic_order": "none"}, "notes_on_the_results": {"notes": ["Spin–orbit coupling takes much of HSE06's gap, so this spectrum, which lacks it, may be far from the real one.", "Every transition is moved up by 0.17 eV, which makes the least direct gap 0.66 eV, as in HSE06. That is also its band gap.", "The transition across r²SCAN+rVV10's least direct gap, at the zone-boundary point k = (0, 0, 1.5), is allowed: its Kane energy 2|p|²/m is 1.21 eV, as a mean over polarisations (0.00 across c and 3.6 along c).", "Direct absorption that is under 1 per μm, but can still matter in a thick piece, begins at the least direct gap of 0.66 eV.", "Some polarisation reaches 1 per μm at 1.03 eV, and at 1.19 eV all of them do, a spread of 0.16 eV. By axis, it is first reached at 1.19 eV across c and 1.03 eV along c.", "Up to 8 eV, the mean ε₂, smoothed by 0.1 eV, has a peak of 38 at 2.8 eV.", "Light of 589 nm lies above the direct gap, so the index there is the real part of a complex one, which we haven't tested and which can change fast with the wavelength. The mean index rises by 0.1711 from 656 to 486 nm, for an Abbe number of 27.4, which doesn't count, since the crystal absorbs at or near those wavelengths.", "Sunlight (AM1.5G) offers 61.1 mA/cm² above the band gap of 0.66 eV, of which a film 500 nm thick on a mirror, with no reflection at its front, absorbs 46.9. With only the radiative loss of a perfect absorber with that gap, a film's efficiency would be 16.4%.", "Spin–orbit coupling, which is left out, leaves little or no band gap, and may move the onsets too. A solar cell's efficiency could be far from this one."]}, "run_times": {"this_property": ["HSE06 single point with band energies (11 atoms, 49 k-points, bands at 4 k-points): 89 s on 16 vCPUs (AMD EPYC).", "r²SCAN+rVV10 single point with independent-particle optics, 2 runs (11 atoms, 64 k-points): 19 s (1 k-point for the optics, 15 empty bands) and 3.8 min (57 empty bands, k·p interpolation between the k-points) on 4 vCPUs (AMD EPYC).", "Together these used 40 vCPU-minutes."]}}